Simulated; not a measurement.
{"formula": "YMnGa2", "space_group": "Cmcm", "property": "plasma frequency and Fermi velocity", "method": {"name": "r²SCAN", "program": "The DFT code and BoltzTraP2 26.3.1", "known_error": "In our tests on 28 metals, its plasma frequencies missed the measured ones by 13% in the median and were mostly too high, most of all in the magnets Fe and FeSn, at 1.7 and 2.6 times the measured."}, "notes": ["BoltzTraP2 interpolated the bands from 240 irreducible k-points. The sums over the Fermi surface are at 300 K, without spin–orbit coupling. The plasma frequency is Drude's, unscreened. All electrons are taken to have one mean free path λ, which isn't calculated. Correlations that make electrons heavier are left out.", "These are the figures of the magnetic order that is given, and can change much with that order.", "The remaining notes are on the crystal's structure and ground state.", "A non-collinear magnetic order, of which none was calculated, may be lower.", "r²SCAN can give a metal moments that are too large, or that the real one lacks, and can choose the wrong order."], "values": {"plasma_frequency_eV": 3.49, "rms_fermi_velocity_1e5_m_per_s": 4.2, "resistivity_times_mean_free_path_1e-16_ohm_m2": 19.1, "lowest_plasma_frequency_eV": 3.27, "highest_plasma_frequency_eV": 3.8, "resistivity_times_mean_free_path_along_best_axis_1e-16_ohm_m2": 14.8, "resistivity_times_mean_free_path_along_worst_axis_1e-16_ohm_m2": 24.6, "spin_polarisation_of_current_percent": 0}, "structure": {"cell": {"a": 4.354, "b": 10.611, "c": 6.494}, "sites": [["Y", "4c", 0, 0.0776, 0.25], ["Mn", "4c", 0, 0.7925, 0.25], ["Ga", "8f", 0, 0.3741, 0.0564]], "relaxed_in": "r²SCAN", "starting_structure": "a calculated one from the Alexandria database"}, "ground_state": {"method": "r²SCAN", "program": "dft", "energy_above_hull_meV_per_atom": 34, "magnetic_order": "ferromagnetic"}, "notes_on_the_results": {"notes": ["The plasma frequency is 3.80 eV along c, 3.36 along a and 3.27 along b, with a root mean square of 3.49.", "The resistivity times λ is 14.8 × 10⁻¹⁶ Ω m² along c, 20.3 along a and 24.6 along b, with a harmonic mean of 19.1.", "The mean plasma frequency is 2.46 eV for the majority spin and 2.47 eV for the minority spin, which add in squares. In these sums the two spins have 0.13 and 0.37 states per eV and atom, with root-mean-square velocities of 5.90 and 3.43 × 10⁵ m/s. With one relaxation time, the current's spin polarisation is 0%."]}, "run_times": {"this_property": ["r²SCAN single point with band energies, 3 runs (8 atoms, 600 k-points, spin-polarised): from 18 s (bands at 102 k-points) to 22 s (bands at 320 k-points) on 16 vCPUs (AMD EPYC), summing to 59 s.", "BoltzTraP2, band interpolation and Boltzmann transport, 2 runs (8 atoms): 10 s (9 bands, 102 irreducible k-points) and 14 s (11 bands, 240 irreducible k-points) on 4 vCPUs (AMD EPYC).", "Together these used 17 vCPU-minutes."]}}